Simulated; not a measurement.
{"formula": "BaTa2N4", "space_group": "Cc", "property": "orbital make-up of the electronic states", "method": {"name": "r²SCAN, with Löwdin's projections of the states", "program": "our DFT code", "known_error": "In our tests on 61 crystals, our DFT code and VASP agreed within 0.05 eV on a centre and 1 point on a share nine times in ten, but another choice of orbitals often changes a share by 10 to 60% of itself, and typically moves a centre by 0.1 eV, or by 0.3 for an early metal's d and 0.7 for a metal's p."}, "notes": ["Our DFT code projects the states on free atoms' orbitals, made orthogonal by Löwdin's method, and our own script averages over energy, so counts and shares are approximate.", "A shell's centre is the mean energy of the middle 80% of its filled states, over all its element's atoms, and its marks are the means around their 10% and 90% points. Its count includes its share of the bonds, so a formally empty shell has one too.", "What a shell has below the lowest energy that is counted, as in the 2s bands of N, O and F, is left out, so its count can be short.", "Energies are from the valence-band top, and states are counted down to −12 eV, or −17 for Ba 5p. A shell may have gaps between its marks, so its centre is a mean and needn't be a level. Weight in a distant band can pull a mark far out, and the centre too.", "The shares of the highest filled and the lowest empty state are means over any states that are degenerate with them. Those within 0.3 eV can differ, since a flatter band nearby can outweigh that state.", "The rest of the states lies in shells that aren't named, such as most elements' outer s, or in no orbital, as between the atoms. Most metals' empty p shells aren't projected on, so their neighbours' counts and shares take in part of that weight.", "The empty d shell of Ba is projected on for the shares, and not for the counts.", "The d shell of Ba is wide enough to take in part of the neighbours' states, so its weight in the filled states can be too high.", "These states are calculated without spin–orbit coupling, which would split Ba 5p and Ta 5d.", "The remaining notes are on the crystal's structure and ground state.", "The gap in r²SCAN is typically 20 to 30% too narrow, by our tests."], "caution": "The crystal's structure or ground state is in some doubt; see the notes after the results.", "structure": {"cell": {"a": 8.543, "b": 13.991, "c": 6.14, "beta": 132.33}, "sites": [["Ba", "4a", 0, 0.1111, 0], ["Ta", "4a", 0.0827, 0.4337, 0.7185], ["Ta", "4a", 0.266, 0.2245, 0.7566], ["N", "4a", 0.0222, 0.2399, 0.3421], ["N", "4a", 0.1903, 0.4821, 0.5446], ["N", "4a", 0.2236, 0.3175, 0.9411], ["N", "4a", 0.2824, 0.0967, 0.9079]], "relaxed_in": "r²SCAN", "starting_structure": "a calculated one from the Alexandria database"}, "values": {"filled_shells": {"Ba 5p": {"electrons_per_atom": 6.0, "centre_eV": -11.5, "lower_mark_eV": -12.8, "upper_mark_eV": -11.0}, "Ta 5d": {"electrons_per_atom": 2.8, "centre_eV": -2.94, "lower_mark_eV": -4.0, "upper_mark_eV": -1.5}, "N 2p": {"electrons_per_atom": 4.2, "centre_eV": -2.06, "lower_mark_eV": -3.6, "upper_mark_eV": -0.5}}, "shares_within_0.3_eV_of_the_valence_band_top_percent": {"N 2p": 91, "Ba 5d": 3, "Ta 5d": 3, "the rest": 4}, "shares_within_0.3_eV_of_the_conduction_band_bottom_percent": {"Ta 5d": 66, "Ba 5d": 15, "N 2p": 8, "the rest": 11}, "shares_of_the_highest_filled_state_percent": {"N 2p": 93, "Ta 5d": 2, "Ba 5d": 1, "the rest": 4}, "shares_of_the_lowest_empty_state_percent": {"Ta 5d": 70, "Ba 5d": 13, "N 2p": 6, "the rest": 11}}, "ground_state": {"method": "r²SCAN", "program": "our DFT code", "energy_above_hull_meV_per_atom": 34, "magnetic_order": "none"}, "notes_on_the_results": {"notes": ["The highest energy at which Ba 5p holds most of the states is −11.10 eV, and the next band begins 7.10 eV above that.", "The remaining notes are on the crystal's structure and ground state.", "The crystal lies 34 meV per atom above another structure of this formula, one from the Materials Project in space group Pa-3."]}, "run_times": {"this_property": ["Our DFT code, r²SCAN single point with density of states, 2 runs (14 atoms, 5×5×5 k-mesh, 10×10×10 k-mesh for the density of states): 80 to 93 s each on 16 vCPUs (AMD EPYC).", "Of these, the runs added for the analysis of the shells (methods run: r²SCAN) used 25 vCPU-minutes.", "Of these, the runs added for the analysis of the band edges (methods run: r²SCAN) used 21 vCPU-minutes.", "A calculation may also rest on runs that weren't added for it."]}}